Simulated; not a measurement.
{"formula": "FeAsSe", "space_group": "P2_1/c", "property": "effective masses", "method": {"name": "r²SCAN without spin–orbit coupling or phonons, as the bare bands' conductivity masses, averaged over each edge's carriers at 300 K", "program": "The DFT code and BoltzTraP2 26.3.1", "known_error": "We have no test on the edges of a gap that may lie between d levels, whose masses depend strongly on the functional."}, "notes": ["A carrier's mass is the harmonic mean over directions.", "The distance to the next band is the least at one k-point, among the states within 0.1 eV of the edge.", "Coordinates of k are in the reciprocal axes of the conventional cell."], "caution": "Some of these results are doubtful; see the notes after them.", "structure": {"cell": {"a": 5.897, "b": 5.838, "c": 5.937, "beta": 112.9}, "sites": [["Fe", "4e", 0.2242, 0.0002, 0.2091], ["As", "4e", 0.3571, 0.6362, 0.123], ["Se", "4e", 0.1558, 0.1313, 0.8218]], "relaxed_in": "r²SCAN", "starting_structure": "a calculated one from the Materials Project"}, "values": {"electron_mass_mₑ": 2.9, "electron_masses_by_direction_mₑ": {"at 5° from the normal to the bc plane": 2.4, "at 5° from c": 2.9, "along b": 3.6}, "electron_density_of_states_mass_mₑ": 2.8, "effective_density_of_conduction_states_at_300_K_per_cm3": 1.2e+20, "conduction_bottom_at": "Γ", "distance_to_the_next_conduction_band_eV": 0.49, "hole_mass_mₑ": 2.7, "hole_masses_by_direction_mₑ": {"at 5° from a": 1.9, "along b": 2.6, "at 5° from the normal to the ab plane": 5.1}, "hole_density_of_states_mass_mₑ": 4.2, "effective_density_of_valence_states_at_300_K_per_cm3": 2.1e+20, "valence_top_at": "zone-boundary point k = (0.5, 0, 0)", "distance_to_the_next_valence_band_eV": 0.0}, "ground_state": {"method": "r²SCAN", "program": "dft", "energy_above_hull_meV_per_atom": 82, "magnetic_order": "none"}, "notes_on_the_results": {"notes": ["HSE06 puts the valence top near k = (0.55, 0.09, −0.28), so the holes' masses may differ from these.", "The gap of these bands, 0.56 eV, is well under HSE06's with spin–orbit coupling, 1.14, but HSE06 can overstate the gaps of such compounds, so either may be the nearer.", "The remaining notes are on the crystal's structure and ground state.", "At its size, the gap in r²SCAN is typically 20 to 40% too narrow, by our tests, and can be under half the real one."]}, "run_times": {"this_property": ["r²SCAN single point with band energies, 5 runs (12 atoms, 128 k-points): from 9 s (bands at 90 k-points) to 22 s (bands at 320 k-points) on 16 vCPUs (AMD EPYC), summing to 83 s.", "r²SCAN single point with band energies (12 atoms, 128 k-points, bands at 1 k-point): 18 s on 4 vCPUs (AMD EPYC).", "BoltzTraP2, band interpolation and Boltzmann transport (12 atoms, 8 bands, 602 irreducible k-points): 7 s on 4 vCPUs (AMD EPYC).", "Together these used 24 vCPU-minutes."]}}